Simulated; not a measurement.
{"material": "amorphous Zr₀.₆Si₀.₄O₁.₂₂N₀.₅₂ on 4H-SiC", "family": "amorphous insulators on GaN and silicon carbide", "design": {"channel": "4H-SiC", "host": "Zr", "guest": "Si", "share": 0.4, "nitrogen": 0.3}, "what": "one periodic stack of amorphous Zr₀.₆Si₀.₄O₁.₂₂N₀.₅₂ and 4H-SiC(0001), with two interfaces", "formula": "Zr24C120H24N24O56Si136", "method": "Quenched from the melt with the learned potential PET-MAD, and partly relaxed in r²SCAN with the channel's inner planes held. The barriers use this stack's line-up, HSE06 edges for the channel, and dielectric-dependent PBE0 edges for the vibrating glass. The channel is two mirrored halves, whose backs are capped with hydrogen and face each other across a gap.", "check_against_measurements": {"summary": "Barriers for holes were compared with 18 photoemission values from three groups, mostly of simple oxides on GaN. A change of insulator within one group's values was 0.63 eV off, against 1.03 eV for predicting no change, but among the metal oxides alone it was hardly better than predicting no change. Barriers for electrons failed the same check (1.6 eV off, no better than no change), and oxynitrides, the interface's own dipole and the other properties are unchecked.", "properties": {"barrier for holes": {"bar": "missed, with an error in a change of 0.63 eV, where 0.5 was allowed and predicting no change gives 1.03", "least_change_taken_as_resolved": "0.65 eV"}}, "failed": {"barrier for electrons": "an error in a change of 1.63 eV, against a bar of 0.50 and 1.60 for predicting no change"}}, "known_limit": "Against 12 measured cases on GaN and SiC, ten of this method's conduction edges were within about 0.8 eV, as often high as low. MgO's was about 3 eV too low, and that of an oxide of Al and Ti 1.5 eV too high. So a change in the barrier for electrons between insulators was no better than predicting none.", "caveats": ["By our own rule, a cell is partly crystallised if its cations' strongest Bragg peak is over half a perfect crystal's. Glassy ones have 0.15 to 0.4 of it, and some lie between.", "The hybrid's gaps of these glasses can miss those of real films by about 2 eV either way. Silica's is 9.9 eV against a measured 8.9 (Afanas'ev and Stesmans, 2000), and MgO's barriers on GaN are 2.3 eV for holes and 0.1 for electrons, against a measured 1.2 and 2.8 (Supardan and colleagues, 2019)."], "quench_ps": 13.8, "partly_crystallised": false, "strongest_bragg_peak_of_the_cations": 0.192, "barriers_ev": {"electrons": 0.654, "holes": 1.156}, "r2scan_gap_at_one_k_point_ev": 2.652, "largest_force_left_ev_angstrom": 0.066, "structure_from_learned_potential": {"lattice_angstrom": [[9.228, 5.328, 0.0], [-9.228, 5.328, 0.0], [0.0, 0.0, 45.297]], "sites_fractional": [["Si", 0.9926, 0.4862, 0.6063], ["Si", 0.1588, 0.8309, 0.6044], ["Si", 0.9979, 0.0, 0.6045], ["Si", 0.1736, 0.3416, 0.6082], ["Si", 0.3321, 0.6737, 0.6061], ["Si", 0.3288, 0.1662, 0.6072], ["Si", 0.4994, 0.5077, 0.6031], ["Si", 0.6713, 0.8291, 0.6047], ["Si", 0.4976, 0.0007, 0.6038], ["Si", 0.6643, 0.3302, 0.6048], ["Si", 0.8288, 0.6572, 0.6069], ["Si", 0.8263, 0.1559, 0.6047], ["C", 0.1601, 0.6622, 0.5926], ["C", 0.3289, 0.9999, 0.5915], ["C", 0.1671, 0.1701, 0.5927], ["C", 0.3324, 0.5064, 0.591], ["C", 0.5023, 0.8342, 0.592], ["C", 0.496, 0.3333, 0.5928], ["C", 0.6692, 0.665, 0.59], ["C", 0.8319, 0.9956, 0.59], ["C", 0.6641, 0.1654, 0.5907], ["C", 0.8325, 0.4956, 0.5916], ["C", 0.9933, 0.8294, 0.5915], ["C", 0.9989, 0.326, 0.5923], ["Si", 0.165, 0.6652, 0.55], ["Si", 0.3322, 0.0006, 0.5496], ["Si", 0.1671, 0.1679, 0.5502], ["Si", 0.3327, 0.5013, 0.5495], ["Si", 0.5005, 0.833, 0.5497], ["Si", 0.4987, 0.3329, 0.5499], ["Si", 0.6677, 0.6668, 0.549], ["Si", 0.8331, 0.9991, 0.549], ["Si", 0.6665, 0.1667, 0.5492], ["Si", 0.8336, 0.4997, 0.5497], ["Si", 0.998, 0.832, 0.5497], ["Si", 0.0003, 0.332, 0.5501], ["C", 0.1667, 0.5, 0.5356], ["C", 0.3333, 0.8333, 0.5356], ["C", 0.1667, 1.0, 0.5356], ["C", 0.3333, 0.3333, 0.5356], ["C", 0.5, 0.6667, 0.5356], ["C", 0.5, 0.1667, 0.5356], ["C", 0.6667, 0.5, 0.5356], ["C", 0.8333, 0.8333, 0.5356], ["C", 0.6667, 1.0, 0.5356], ["C", 0.8333, 0.3333, 0.5356], ["C", 0.0, 0.6667, 0.5356], ["C", 0.0, 0.1667, 0.5356], ["Si", 0.1667, 0.5, 0.4938], ["Si", 0.3333, 0.8333, 0.4938], ["Si", 0.1667, 1.0, 0.4938], ["Si", 0.3333, 0.3333, 0.4938], ["Si", 0.5, 0.6667, 0.4938], ["Si", 0.5, 0.1667, 0.4938], ["Si", 0.6667, 0.5, 0.4938], ["Si", 0.8333, 0.8333, 0.4938], ["Si", 0.6667, 1.0, 0.4938], ["Si", 0.8333, 0.3333, 0.4938], ["Si", 0.0, 0.6667, 0.4938], ["Si", 0.0, 0.1667, 0.4938], ["C", 0.1667, 0.6667, 0.4799], ["C", 0.3333, 0.0, 0.4799], ["C", 0.1667, 0.1667, 0.4799], ["C", 0.3333, 0.5, 0.4799], ["C", 0.5, 0.8333, 0.4799], ["C", 0.5, 0.3333, 0.4799], ["C", 0.6667, 0.6667, 0.4799], ["C", 0.8333, 0.0, 0.4799], ["C", 0.6667, 0.1667, 0.4799], ["C", 0.8333, 0.5, 0.4799], ["C", 0.0, 0.8333, 0.4799], ["C", 0.0, 0.3333, 0.4799], ["Si", 0.1667, 0.6667, 0.4382], ["Si", 0.3333, 0.0, 0.4382], ["Si", 0.1667, 0.1667, 0.4382], ["Si", 0.3333, 0.5, 0.4382], ["Si", 0.5, 0.8333, 0.4382], ["Si", 0.5, 0.3333, 0.4382], ["Si", 0.6667, 0.6667, 0.4382], ["Si", 0.8333, 0.0, 0.4382], ["Si", 0.6667, 0.1667, 0.4382], ["Si", 0.8333, 0.5, 0.4382], ["Si", 0.0, 0.8333, 0.4382], ["Si", 0.0, 0.3333, 0.4382], ["C", 1.0, 0.5, 0.4245], ["C", 0.1667, 0.8333, 0.4245], ["C", 0.0, 0.0, 0.4245], ["C", 0.1667, 0.3333, 0.4245], ["C", 0.3333, 0.6667, 0.4245], ["C", 0.3333, 0.1667, 0.4245], ["C", 0.5, 0.5, 0.4245], ["C", 0.6667, 0.8333, 0.4245], ["C", 0.5, 1.0, 0.4245], ["C", 0.6667, 0.3333, 0.4245], ["C", 0.8333, 0.6667, 0.4245], ["C", 0.8333, 0.1667, 0.4245], ["Si", 1.0, 0.5, 0.3826], ["Si", 0.1667, 0.8333, 0.3826], ["Si", 0.0, 0.0, 0.3826], ["Si", 0.1667, 0.3333, 0.3826], ["Si", 0.3333, 0.6667, 0.3826], ["Si", 0.3333, 0.1667, 0.3826], ["Si", 0.5, 0.5, 0.3826], ["Si", 0.6667, 0.8333, 0.3826], ["Si", 0.5, 1.0, 0.3826], ["Si", 0.6667, 0.3333, 0.3826], ["Si", 0.8333, 0.6667, 0.3826], ["Si", 0.8333, 0.1667, 0.3826], ["C", 0.1667, 0.6667, 0.3687], ["C", 0.3333, 0.0, 0.3687], ["C", 0.1667, 0.1667, 0.3687], ["C", 0.3333, 0.5, 0.3687], ["C", 0.5, 0.8333, 0.3687], ["C", 0.5, 0.3333, 0.3687], ["C", 0.6667, 0.6667, 0.3687], ["C", 0.8333, 0.0, 0.3687], ["C", 0.6667, 0.1667, 0.3687], ["C", 0.8333, 0.5, 0.3687], ["C", 0.0, 0.8333, 0.3687], ["C", 0.0, 0.3333, 0.3687], ["H", 0.1667, 0.6667, 0.3451], ["H", 0.3333, 0.0, 0.3451], ["H", 0.1667, 0.1667, 0.3451], ["H", 0.3333, 0.5, 0.3451], ["H", 0.5, 0.8333, 0.3451], ["H", 0.5, 0.3333, 0.3451], ["H", 0.6667, 0.6667, 0.3451], ["H", 0.8333, 0.0, 0.3451], ["H", 0.6667, 0.1667, 0.3451], ["H", 0.8333, 0.5, 0.3451], ["H", 0.0, 0.8333, 0.3451], ["H", 0.0, 0.3333, 0.3451], ["Si", 0.9979, 0.4995, 0.0007], ["Si", 0.1656, 0.835, 0.0006], ["Si", 0.001, 0.0016, 0.9991], ["Si", 0.1687, 0.3373, 0.9991], ["Si", 0.3367, 0.6732, 0.9991], ["Si", 0.3309, 0.1678, 1.0], ["Si", 0.4983, 0.4989, 0.0006], ["Si", 0.6658, 0.8386, 0.9999], ["Si", 0.4995, 0.0021, 0.0011], ["Si", 0.6665, 0.3338, 0.9995], ["Si", 0.8263, 0.6624, 0.998], ["Si", 0.8321, 0.1683, 0.0002], ["C", 0.1668, 0.6676, 0.0131], ["C", 0.332, 0.0011, 0.014], ["C", 0.1656, 0.1691, 0.0138], ["C", 0.3346, 0.5042, 0.0133], ["C", 0.5005, 0.8359, 0.0146], ["C", 0.4996, 0.3335, 0.0138], ["C", 0.665, 0.6693, 0.0128], ["C", 0.8334, 0.0019, 0.0133], ["C", 0.6665, 0.1687, 0.0138], ["C", 0.8322, 0.5013, 0.0138], ["C", 0.9955, 0.8306, 0.0126], ["C", 0.9996, 0.3338, 0.0135], ["Si", 0.1669, 0.6668, 0.0554], ["Si", 0.333, 0.0002, 0.0557], ["Si", 0.1664, 0.1673, 0.0553], ["Si", 0.3338, 0.5008, 0.0554], ["Si", 0.5001, 0.8333, 0.0559], ["Si", 0.4998, 0.3332, 0.0555], ["Si", 0.6666, 0.6674, 0.0553], ["Si", 0.8334, 0.0003, 0.0554], ["Si", 0.6667, 0.1673, 0.0556], ["Si", 0.8331, 0.5006, 0.0555], ["Si", 0.9987, 0.8323, 0.0551], ["Si", 0.9999, 0.3331, 0.0555], ["C", 0.1667, 0.5, 0.0694], ["C", 0.3333, 0.8333, 0.0694], ["C", 0.1667, 1.0, 0.0694], ["C", 0.3333, 0.3333, 0.0694], ["C", 0.5, 0.6667, 0.0694], ["C", 0.5, 0.1667, 0.0694], ["C", 0.6667, 0.5, 0.0694], ["C", 0.8333, 0.8333, 0.0694], ["C", 0.6667, 1.0, 0.0694], ["C", 0.8333, 0.3333, 0.0694], ["C", 0.0, 0.6667, 0.0694], ["C", 0.0, 0.1667, 0.0694], ["Si", 0.1667, 0.5, 0.1112], ["Si", 0.3333, 0.8333, 0.1112], ["Si", 0.1667, 1.0, 0.1112], ["Si", 0.3333, 0.3333, 0.1112], ["Si", 0.5, 0.6667, 0.1112], ["Si", 0.5, 0.1667, 0.1112], ["Si", 0.6667, 0.5, 0.1112], ["Si", 0.8333, 0.8333, 0.1112], ["Si", 0.6667, 1.0, 0.1112], ["Si", 0.8333, 0.3333, 0.1112], ["Si", 0.0, 0.6667, 0.1112], ["Si", 0.0, 0.1667, 0.1112], ["C", 0.1667, 0.6667, 0.1251], ["C", 0.3333, 0.0, 0.1251], ["C", 0.1667, 0.1667, 0.1251], ["C", 0.3333, 0.5, 0.1251], ["C", 0.5, 0.8333, 0.1251], ["C", 0.5, 0.3333, 0.1251], ["C", 0.6667, 0.6667, 0.1251], ["C", 0.8333, 0.0, 0.1251], ["C", 0.6667, 0.1667, 0.1251], ["C", 0.8333, 0.5, 0.1251], ["C", 0.0, 0.8333, 0.1251], ["C", 0.0, 0.3333, 0.1251], ["Si", 0.1667, 0.6667, 0.1668], ["Si", 0.3333, 0.0, 0.1668], ["Si", 0.1667, 0.1667, 0.1668], ["Si", 0.3333, 0.5, 0.1668], ["Si", 0.5, 0.8333, 0.1668], ["Si", 0.5, 0.3333, 0.1668], ["Si", 0.6667, 0.6667, 0.1668], ["Si", 0.8333, 0.0, 0.1668], ["Si", 0.6667, 0.1667, 0.1668], ["Si", 0.8333, 0.5, 0.1668], ["Si", 0.0, 0.8333, 0.1668], ["Si", 0.0, 0.3333, 0.1668], ["C", 1.0, 0.5, 0.1805], ["C", 0.1667, 0.8333, 0.1805], ["C", 0.0, 0.0, 0.1805], ["C", 0.1667, 0.3333, 0.1805], ["C", 0.3333, 0.6667, 0.1805], ["C", 0.3333, 0.1667, 0.1805], ["C", 0.5, 0.5, 0.1805], ["C", 0.6667, 0.8333, 0.1805], ["C", 0.5, 1.0, 0.1805], ["C", 0.6667, 0.3333, 0.1805], ["C", 0.8333, 0.6667, 0.1805], ["C", 0.8333, 0.1667, 0.1805], ["Si", 1.0, 0.5, 0.2223], ["Si", 0.1667, 0.8333, 0.2223], ["Si", 0.0, 0.0, 0.2223], ["Si", 0.1667, 0.3333, 0.2223], ["Si", 0.3333, 0.6667, 0.2223], ["Si", 0.3333, 0.1667, 0.2223], ["Si", 0.5, 0.5, 0.2223], ["Si", 0.6667, 0.8333, 0.2223], ["Si", 0.5, 1.0, 0.2223], ["Si", 0.6667, 0.3333, 0.2223], ["Si", 0.8333, 0.6667, 0.2223], ["Si", 0.8333, 0.1667, 0.2223], ["C", 0.1667, 0.6667, 0.2363], ["C", 0.3333, 0.0, 0.2363], ["C", 0.1667, 0.1667, 0.2363], ["C", 0.3333, 0.5, 0.2363], ["C", 0.5, 0.8333, 0.2363], ["C", 0.5, 0.3333, 0.2363], ["C", 0.6667, 0.6667, 0.2363], ["C", 0.8333, 0.0, 0.2363], ["C", 0.6667, 0.1667, 0.2363], ["C", 0.8333, 0.5, 0.2363], ["C", 0.0, 0.8333, 0.2363], ["C", 0.0, 0.3333, 0.2363], ["H", 0.1667, 0.6667, 0.2599], ["H", 0.3333, 0.0, 0.2599], ["H", 0.1667, 0.1667, 0.2599], ["H", 0.3333, 0.5, 0.2599], ["H", 0.5, 0.8333, 0.2599], ["H", 0.5, 0.3333, 0.2599], ["H", 0.6667, 0.6667, 0.2599], ["H", 0.8333, 0.0, 0.2599], ["H", 0.6667, 0.1667, 0.2599], ["H", 0.8333, 0.5, 0.2599], ["H", 0.0, 0.8333, 0.2599], ["H", 0.0, 0.3333, 0.2599], ["N", 0.7992, 0.6225, 0.6452], ["O", 0.9832, 0.9766, 0.6919], ["O", 0.8239, 0.195, 0.8471], ["N", 0.4339, 0.583, 0.8572], ["O", 0.8277, 0.1698, 0.9633], ["O", 0.0627, 0.7964, 0.9078], ["Si", 0.6584, 0.6406, 0.6606], ["N", 0.5355, 0.9005, 0.9113], ["N", 0.1351, 0.9361, 0.8432], ["N", 0.005, 0.0001, 0.9617], ["Si", 0.1524, 0.1038, 0.8341], ["N", 0.7543, 0.683, 0.8644], ["Zr", 0.0939, 0.2449, 0.8795], ["O", 0.0716, 0.0608, 0.9047], ["N", 0.8595, 0.4866, 0.849], ["Si", 0.9495, 0.3766, 0.6757], ["Si", 0.2566, 0.5373, 0.6644], ["O", 0.4817, 0.9957, 0.6397], ["Si", 0.5072, 0.8567, 0.9477], ["Zr", 0.6811, 0.2599, 0.8511], ["Zr", 0.1052, 0.6603, 0.9342], ["O", 0.553, 0.8908, 0.6839], ["O", 0.51, 0.6164, 0.9117], ["N", 0.3781, 0.5604, 0.6915], ["O", 0.1129, 0.4124, 0.853], ["O", 0.9723, 0.4487, 0.6421], ["N", 0.2127, 0.3824, 0.6452], ["N", 0.8235, 0.4116, 0.6912], ["O", 0.4165, 0.5606, 0.7464], ["Zr", 0.9084, 0.1254, 0.7531], ["O", 0.658, 0.8598, 0.9625], ["O", 0.9937, 0.4964, 0.9641], ["O", 0.3147, 0.1646, 0.6452], ["N", 0.2681, 0.2739, 0.8468], ["O", 0.7086, 0.1578, 0.7482], ["O", 0.9234, 0.2188, 0.6865], ["Zr", 0.8793, 0.0338, 0.9342], ["Si", 0.7605, 0.5686, 0.8381], ["Si", 0.5023, 0.0339, 0.8999], ["O", 0.8921, 0.629, 0.7461], ["O", 0.3198, 0.157, 0.9643], ["O", 0.5649, 0.8158, 0.7624], ["Si", 0.7289, 0.4523, 0.6659], ["O", 0.9422, 0.2278, 0.9111], ["Zr", 0.3173, 0.9129, 0.8344], ["N", 0.3544, 0.6976, 0.9605], ["O", 0.4097, 0.2798, 0.7812], ["O", 0.6868, 0.6676, 0.7563], ["Zr", 0.6045, 0.7713, 0.878], ["Zr", 0.8188, 0.0034, 0.6735], ["O", 0.3018, 0.0117, 0.7394], ["Si", 0.771, 0.5863, 0.7726], ["Zr", 0.2117, 0.4287, 0.7282], ["Zr", 0.1866, 0.0117, 0.9351], ["O", 0.6761, 0.9149, 0.8436], ["O", 0.1294, 0.2668, 0.7616], ["Si", 0.6462, 0.4814, 0.9472], ["Si", 0.5549, 0.3115, 0.7992], ["O", 0.9838, 0.3629, 0.7413], ["N", 0.6904, 0.4064, 0.7734], ["Si", 0.8252, 0.0557, 0.8321], ["Zr", 0.474, 0.4383, 0.8774], ["O", 0.7799, 0.9598, 0.7225], ["Si", 0.4161, 0.8663, 0.6632], ["Zr", 0.1463, 0.9769, 0.6689], ["Zr", 0.3237, 0.5111, 0.9332], ["Zr", 0.0228, 0.8597, 0.795], ["Zr", 0.5299, 0.7482, 0.7157], ["N", 0.5993, 0.4737, 0.6828], ["O", 0.4794, 0.0342, 0.8637], ["O", 0.1997, 0.5771, 0.9091], ["O", 0.3623, 0.0324, 0.9136], ["N", 0.3271, 0.698, 0.6451], ["O", 0.791, 0.6328, 0.9616], ["O", 0.1611, 0.0857, 0.7988], ["N", 0.5919, 0.4043, 0.8343], ["O", 0.1861, 0.3616, 0.9636], ["O", 0.7962, 0.1139, 0.6392], ["Si", 0.2477, 0.8613, 0.7211], ["O", 0.9316, 0.4987, 0.9095], ["O", 0.5057, 0.4897, 0.9635], ["O", 0.1173, 0.4911, 0.6885], ["O", 0.1507, 0.7794, 0.7898], ["O", 0.6652, 0.3242, 0.6407], ["O", 0.2371, 0.5778, 0.7914], ["O", 0.0873, 0.827, 0.7076], ["O", 0.3223, 0.9045, 0.687], ["O", 0.6143, 0.4461, 0.9127], ["O", 0.6904, 0.8114, 0.6411], ["O", 0.1465, 0.8412, 0.6403], ["Zr", 0.3048, 0.4781, 0.8242], ["O", 0.4017, 0.8612, 0.7971], ["Zr", 0.0519, 0.5467, 0.8684], ["Zr", 0.8941, 0.8203, 0.7241], ["N", 0.5636, 0.1596, 0.8102], ["O", 0.2216, 0.7271, 0.8529], ["O", 0.1635, 0.836, 0.9637], ["O", 0.6548, 0.1993, 0.9], ["N", 0.6745, 0.3464, 0.9615], ["Zr", 0.3782, 0.3625, 0.675], ["Si", 0.5378, 0.6555, 0.7712], ["Si", 0.2655, 0.7285, 0.7768], ["O", 0.5041, 0.9918, 0.965], ["O", 0.2828, 0.3477, 0.9035], ["O", 0.7008, 0.7472, 0.6912], ["N", 0.8133, 0.0661, 0.7942], ["N", 0.2842, 0.7431, 0.739], ["N", 0.9784, 0.0603, 0.847], ["Zr", 0.9518, 0.8587, 0.8775], ["O", 0.5087, 0.5416, 0.6389], ["N", 0.8289, 0.6712, 0.8058], ["Zr", 0.2433, 0.1581, 0.754], ["O", 0.7994, 0.8849, 0.9023], ["Zr", 0.6079, 0.0279, 0.7829], ["Zr", 0.8105, 0.3796, 0.7374], ["Zr", 0.8124, 0.3156, 0.9321], ["N", 0.2618, 0.269, 0.7125], ["N", 0.9963, 0.9592, 0.7565], ["O", 0.9975, 0.0025, 0.6408], ["O", 0.5004, 0.5825, 0.8021]]}, "structure_after_r2scan": {"lattice_angstrom": [[9.228, 5.328, 0.0], [-9.228, 5.328, 0.0], [0.0, 0.0, 45.297]], "sites_fractional": [["Si", 0.9944, 0.4871, 0.606], ["Si", 0.1601, 0.8307, 0.6043], ["Si", 0.9992, 0.0005, 0.6044], ["Si", 0.1748, 0.3416, 0.608], ["Si", 0.3335, 0.6738, 0.606], ["Si", 0.3301, 0.1656, 0.607], ["Si", 0.5009, 0.5077, 0.6032], ["Si", 0.6724, 0.8294, 0.6047], ["Si", 0.499, 0.0005, 0.6036], ["Si", 0.6662, 0.3305, 0.6049], ["Si", 0.8305, 0.6578, 0.6067], ["Si", 0.8275, 0.1561, 0.6048], ["C", 0.1614, 0.6624, 0.5924], ["C", 0.3303, 0.9995, 0.5915], ["C", 0.1683, 0.17, 0.5925], ["C", 0.334, 0.5064, 0.5909], ["C", 0.5036, 0.8344, 0.5919], ["C", 0.4977, 0.3335, 0.593], ["C", 0.6701, 0.6651, 0.5899], ["C", 0.8332, 0.9959, 0.59], ["C", 0.6652, 0.1655, 0.5908], ["C", 0.8339, 0.4958, 0.5915], ["C", 0.9947, 0.8299, 0.5914], ["C", 0.9998, 0.3263, 0.5923], ["Si", 0.1651, 0.6651, 0.55], ["Si", 0.3324, 0.0005, 0.5496], ["Si", 0.1672, 0.1679, 0.5502], ["Si", 0.3329, 0.5014, 0.5495], ["Si", 0.5008, 0.8329, 0.5497], ["Si", 0.4989, 0.3328, 0.55], ["Si", 0.668, 0.6668, 0.549], ["Si", 0.8333, 0.999, 0.549], ["Si", 0.6667, 0.1667, 0.5493], ["Si", 0.8339, 0.4996, 0.5497], ["Si", 0.9981, 0.8321, 0.5497], ["Si", 0.0003, 0.3317, 0.5502], ["C", 0.1667, 0.5, 0.5356], ["C", 0.3333, 0.8333, 0.5356], ["C", 0.1667, 1.0, 0.5356], ["C", 0.3333, 0.3333, 0.5356], ["C", 0.5, 0.6667, 0.5356], ["C", 0.5, 0.1667, 0.5356], ["C", 0.6667, 0.5, 0.5356], ["C", 0.8333, 0.8333, 0.5356], ["C", 0.6667, 1.0, 0.5356], ["C", 0.8333, 0.3333, 0.5356], ["C", 0.0, 0.6667, 0.5356], ["C", 0.0, 0.1667, 0.5356], ["Si", 0.1667, 0.5, 0.4938], ["Si", 0.3333, 0.8333, 0.4938], ["Si", 0.1667, 1.0, 0.4938], ["Si", 0.3333, 0.3333, 0.4938], ["Si", 0.5, 0.6667, 0.4938], ["Si", 0.5, 0.1667, 0.4938], ["Si", 0.6667, 0.5, 0.4938], ["Si", 0.8333, 0.8333, 0.4938], ["Si", 0.6667, 1.0, 0.4938], ["Si", 0.8333, 0.3333, 0.4938], ["Si", 0.0, 0.6667, 0.4938], ["Si", 0.0, 0.1667, 0.4938], ["C", 0.1667, 0.6667, 0.4799], ["C", 0.3333, 0.0, 0.4799], ["C", 0.1667, 0.1667, 0.4799], ["C", 0.3333, 0.5, 0.4799], ["C", 0.5, 0.8333, 0.4799], ["C", 0.5, 0.3333, 0.4799], ["C", 0.6667, 0.6667, 0.4799], ["C", 0.8333, 0.0, 0.4799], ["C", 0.6667, 0.1667, 0.4799], ["C", 0.8333, 0.5, 0.4799], ["C", 0.0, 0.8333, 0.4799], ["C", 0.0, 0.3333, 0.4799], ["Si", 0.1667, 0.6667, 0.4382], ["Si", 0.3333, 0.0, 0.4382], ["Si", 0.1667, 0.1667, 0.4382], ["Si", 0.3333, 0.5, 0.4382], ["Si", 0.5, 0.8333, 0.4382], ["Si", 0.5, 0.3333, 0.4382], ["Si", 0.6667, 0.6667, 0.4382], ["Si", 0.8333, 0.0, 0.4382], ["Si", 0.6667, 0.1667, 0.4382], ["Si", 0.8333, 0.5, 0.4382], ["Si", 0.0, 0.8333, 0.4382], ["Si", 0.0, 0.3333, 0.4382], ["C", 1.0, 0.5, 0.4245], ["C", 0.1667, 0.8333, 0.4245], ["C", 0.0, 0.0, 0.4245], ["C", 0.1667, 0.3333, 0.4245], ["C", 0.3333, 0.6667, 0.4245], ["C", 0.3333, 0.1667, 0.4245], ["C", 0.5, 0.5, 0.4245], ["C", 0.6667, 0.8333, 0.4245], ["C", 0.5, 1.0, 0.4245], ["C", 0.6667, 0.3333, 0.4245], ["C", 0.8333, 0.6667, 0.4245], ["C", 0.8333, 0.1667, 0.4245], ["Si", 1.0, 0.5, 0.3826], ["Si", 0.1667, 0.8333, 0.3826], ["Si", 0.0, 0.0, 0.3826], ["Si", 0.1667, 0.3333, 0.3826], ["Si", 0.3333, 0.6667, 0.3826], ["Si", 0.3333, 0.1667, 0.3826], ["Si", 0.5, 0.5, 0.3826], ["Si", 0.6667, 0.8333, 0.3826], ["Si", 0.5, 1.0, 0.3826], ["Si", 0.6667, 0.3333, 0.3826], ["Si", 0.8333, 0.6667, 0.3826], ["Si", 0.8333, 0.1667, 0.3826], ["C", 0.1667, 0.6667, 0.3687], ["C", 0.3333, 0.0, 0.3687], ["C", 0.1667, 0.1667, 0.3687], ["C", 0.3333, 0.5, 0.3687], ["C", 0.5, 0.8333, 0.3687], ["C", 0.5, 0.3333, 0.3687], ["C", 0.6667, 0.6667, 0.3687], ["C", 0.8333, 0.0, 0.3687], ["C", 0.6667, 0.1667, 0.3687], ["C", 0.8333, 0.5, 0.3687], ["C", 0.0, 0.8333, 0.3687], ["C", 0.0, 0.3333, 0.3687], ["H", 0.1667, 0.6667, 0.3451], ["H", 0.3333, 0.0, 0.3451], ["H", 0.1667, 0.1667, 0.3451], ["H", 0.3333, 0.5, 0.3451], ["H", 0.5, 0.8333, 0.3451], ["H", 0.5, 0.3333, 0.3451], ["H", 0.6667, 0.6667, 0.3451], ["H", 0.8333, 0.0, 0.3451], ["H", 0.6667, 0.1667, 0.3451], ["H", 0.8333, 0.5, 0.3451], ["H", 0.0, 0.8333, 0.3451], ["H", 0.0, 0.3333, 0.3451], ["Si", 0.9988, 0.4994, 0.0007], ["Si", 0.1664, 0.8343, 0.0005], ["Si", 0.0023, 0.0012, 0.9988], ["Si", 0.1697, 0.3371, 0.999], ["Si", 0.3379, 0.6726, 0.9989], ["Si", 0.3321, 0.1674, 1.0], ["Si", 0.4994, 0.4981, 0.0005], ["Si", 0.6668, 0.8376, 0.0002], ["Si", 0.5004, 0.0013, 0.0011], ["Si", 0.6676, 0.3333, 0.9993], ["Si", 0.8271, 0.6619, 0.9981], ["Si", 0.8329, 0.1676, 0.0001], ["C", 0.1679, 0.6672, 0.0131], ["C", 0.333, 0.0006, 0.0139], ["C", 0.1668, 0.169, 0.0137], ["C", 0.3357, 0.5037, 0.0132], ["C", 0.5013, 0.8353, 0.0147], ["C", 0.5005, 0.333, 0.0138], ["C", 0.6656, 0.6687, 0.0128], ["C", 0.8346, 0.0014, 0.0132], ["C", 0.6672, 0.1679, 0.0138], ["C", 0.8332, 0.5009, 0.0139], ["C", 0.9966, 0.8303, 0.0126], ["C", 0.0005, 0.3336, 0.0134], ["Si", 0.167, 0.6667, 0.0553], ["Si", 0.3331, 0.0001, 0.0556], ["Si", 0.1665, 0.1672, 0.0552], ["Si", 0.334, 0.5008, 0.0552], ["Si", 0.5001, 0.8331, 0.0559], ["Si", 0.4999, 0.3329, 0.0555], ["Si", 0.6666, 0.6673, 0.0552], ["Si", 0.8337, 0.0003, 0.0553], ["Si", 0.6668, 0.1672, 0.0555], ["Si", 0.8333, 0.5004, 0.0554], ["Si", 0.9987, 0.8321, 0.0549], ["Si", 0.0, 0.3329, 0.0554], ["C", 0.1667, 0.5, 0.0694], ["C", 0.3333, 0.8333, 0.0694], ["C", 0.1667, 1.0, 0.0694], ["C", 0.3333, 0.3333, 0.0694], ["C", 0.5, 0.6667, 0.0694], ["C", 0.5, 0.1667, 0.0694], ["C", 0.6667, 0.5, 0.0694], ["C", 0.8333, 0.8333, 0.0694], ["C", 0.6667, 1.0, 0.0694], ["C", 0.8333, 0.3333, 0.0694], ["C", 0.0, 0.6667, 0.0694], ["C", 0.0, 0.1667, 0.0694], ["Si", 0.1667, 0.5, 0.1112], ["Si", 0.3333, 0.8333, 0.1112], ["Si", 0.1667, 1.0, 0.1112], ["Si", 0.3333, 0.3333, 0.1112], ["Si", 0.5, 0.6667, 0.1112], ["Si", 0.5, 0.1667, 0.1112], ["Si", 0.6667, 0.5, 0.1112], ["Si", 0.8333, 0.8333, 0.1112], ["Si", 0.6667, 1.0, 0.1112], ["Si", 0.8333, 0.3333, 0.1112], ["Si", 0.0, 0.6667, 0.1112], ["Si", 0.0, 0.1667, 0.1112], ["C", 0.1667, 0.6667, 0.1251], ["C", 0.3333, 0.0, 0.1251], ["C", 0.1667, 0.1667, 0.1251], ["C", 0.3333, 0.5, 0.1251], ["C", 0.5, 0.8333, 0.1251], ["C", 0.5, 0.3333, 0.1251], ["C", 0.6667, 0.6667, 0.1251], ["C", 0.8333, 0.0, 0.1251], ["C", 0.6667, 0.1667, 0.1251], ["C", 0.8333, 0.5, 0.1251], ["C", 0.0, 0.8333, 0.1251], ["C", 0.0, 0.3333, 0.1251], ["Si", 0.1667, 0.6667, 0.1668], ["Si", 0.3333, 0.0, 0.1668], ["Si", 0.1667, 0.1667, 0.1668], ["Si", 0.3333, 0.5, 0.1668], ["Si", 0.5, 0.8333, 0.1668], ["Si", 0.5, 0.3333, 0.1668], ["Si", 0.6667, 0.6667, 0.1668], ["Si", 0.8333, 0.0, 0.1668], ["Si", 0.6667, 0.1667, 0.1668], ["Si", 0.8333, 0.5, 0.1668], ["Si", 0.0, 0.8333, 0.1668], ["Si", 0.0, 0.3333, 0.1668], ["C", 1.0, 0.5, 0.1805], ["C", 0.1667, 0.8333, 0.1805], ["C", 0.0, 0.0, 0.1805], ["C", 0.1667, 0.3333, 0.1805], ["C", 0.3333, 0.6667, 0.1805], ["C", 0.3333, 0.1667, 0.1805], ["C", 0.5, 0.5, 0.1805], ["C", 0.6667, 0.8333, 0.1805], ["C", 0.5, 1.0, 0.1805], ["C", 0.6667, 0.3333, 0.1805], ["C", 0.8333, 0.6667, 0.1805], ["C", 0.8333, 0.1667, 0.1805], ["Si", 1.0, 0.5, 0.2223], ["Si", 0.1667, 0.8333, 0.2223], ["Si", 0.0, 0.0, 0.2223], ["Si", 0.1667, 0.3333, 0.2223], ["Si", 0.3333, 0.6667, 0.2223], ["Si", 0.3333, 0.1667, 0.2223], ["Si", 0.5, 0.5, 0.2223], ["Si", 0.6667, 0.8333, 0.2223], ["Si", 0.5, 1.0, 0.2223], ["Si", 0.6667, 0.3333, 0.2223], ["Si", 0.8333, 0.6667, 0.2223], ["Si", 0.8333, 0.1667, 0.2223], ["C", 0.1667, 0.6667, 0.2363], ["C", 0.3333, 0.0, 0.2363], ["C", 0.1667, 0.1667, 0.2363], ["C", 0.3333, 0.5, 0.2363], ["C", 0.5, 0.8333, 0.2363], ["C", 0.5, 0.3333, 0.2363], ["C", 0.6667, 0.6667, 0.2363], ["C", 0.8333, 0.0, 0.2363], ["C", 0.6667, 0.1667, 0.2363], ["C", 0.8333, 0.5, 0.2363], ["C", 0.0, 0.8333, 0.2363], ["C", 0.0, 0.3333, 0.2363], ["H", 0.1667, 0.6667, 0.2599], ["H", 0.3333, 0.0, 0.2599], ["H", 0.1667, 0.1667, 0.2599], ["H", 0.3333, 0.5, 0.2599], ["H", 0.5, 0.8333, 0.2599], ["H", 0.5, 0.3333, 0.2599], ["H", 0.6667, 0.6667, 0.2599], ["H", 0.8333, 0.0, 0.2599], ["H", 0.6667, 0.1667, 0.2599], ["H", 0.8333, 0.5, 0.2599], ["H", 0.0, 0.8333, 0.2599], ["H", 0.0, 0.3333, 0.2599], ["N", 0.8026, 0.6243, 0.6451], ["O", 0.9834, 0.9689, 0.6917], ["O", 0.8352, 0.196, 0.8474], ["N", 0.4431, 0.5807, 0.8565], ["O", 0.8295, 0.1684, 0.9633], ["O", 0.0717, 0.7954, 0.9076], ["Si", 0.6617, 0.6417, 0.6605], ["N", 0.5447, 0.9023, 0.9118], ["N", 0.1438, 0.936, 0.8422], ["N", 0.0072, 0.9989, 0.9613], ["Si", 0.1605, 0.1042, 0.8337], ["N", 0.7642, 0.6842, 0.8641], ["Zr", 0.0961, 0.2415, 0.8795], ["O", 0.0784, 0.0593, 0.9044], ["N", 0.8677, 0.4849, 0.8495], ["Si", 0.9548, 0.378, 0.6754], ["Si", 0.2605, 0.5372, 0.6642], ["O", 0.4852, 0.9958, 0.6396], ["Si", 0.5101, 0.8559, 0.948], ["Zr", 0.6899, 0.2581, 0.8515], ["Zr", 0.1122, 0.6598, 0.9342], ["O", 0.5539, 0.8888, 0.684], ["O", 0.5132, 0.6152, 0.9108], ["N", 0.3811, 0.5586, 0.6914], ["O", 0.1213, 0.4121, 0.853], ["O", 0.9779, 0.4524, 0.642], ["N", 0.2148, 0.3819, 0.6451], ["N", 0.8294, 0.4132, 0.6911], ["O", 0.4217, 0.5579, 0.7459], ["Zr", 0.9163, 0.1225, 0.7533], ["O", 0.6601, 0.858, 0.9628], ["O", 0.996, 0.497, 0.964], ["O", 0.3162, 0.1629, 0.645], ["N", 0.2761, 0.2733, 0.8469], ["O", 0.7167, 0.1563, 0.7485], ["O", 0.9284, 0.2198, 0.6863], ["Zr", 0.8786, 0.03, 0.9344], ["Si", 0.7692, 0.5663, 0.8383], ["Si", 0.5094, 0.0343, 0.9003], ["O", 0.8989, 0.6266, 0.7462], ["O", 0.3229, 0.1578, 0.9643], ["O", 0.5732, 0.8116, 0.7626], ["Si", 0.7352, 0.4554, 0.6658], ["O", 0.9442, 0.2233, 0.911], ["Zr", 0.3272, 0.9134, 0.834], ["N", 0.3566, 0.6966, 0.9602], ["O", 0.4201, 0.2759, 0.781], ["O", 0.6928, 0.6608, 0.7565], ["Zr", 0.6146, 0.7701, 0.8776], ["Zr", 0.8232, 0.0031, 0.6732], ["O", 0.3084, 0.0125, 0.7386], ["Si", 0.779, 0.5823, 0.773], ["Zr", 0.2165, 0.4272, 0.7278], ["Zr", 0.1916, 0.0116, 0.9354], ["O", 0.6827, 0.9156, 0.8436], ["O", 0.1368, 0.2653, 0.7609], ["Si", 0.6487, 0.4803, 0.9472], ["Si", 0.5644, 0.3087, 0.7996], ["O", 0.9923, 0.3654, 0.7413], ["N", 0.7012, 0.4029, 0.7742], ["Si", 0.834, 0.0554, 0.8323], ["Zr", 0.4765, 0.4337, 0.8772], ["O", 0.7875, 0.9608, 0.7226], ["Si", 0.4193, 0.8663, 0.6629], ["Zr", 0.1482, 0.975, 0.6685], ["Zr", 0.3292, 0.5091, 0.9334], ["Zr", 0.03, 0.8594, 0.7947], ["Zr", 0.5309, 0.7477, 0.7158], ["N", 0.6043, 0.4747, 0.6826], ["O", 0.4854, 0.032, 0.8642], ["O", 0.2055, 0.5748, 0.9089], ["O", 0.3692, 0.0317, 0.9143], ["N", 0.3302, 0.6983, 0.645], ["O", 0.7916, 0.632, 0.9617], ["O", 0.1651, 0.0879, 0.7983], ["N", 0.6008, 0.401, 0.8346], ["O", 0.1871, 0.3614, 0.9635], ["O", 0.7989, 0.1143, 0.6394], ["Si", 0.2531, 0.8614, 0.7206], ["O", 0.9389, 0.4988, 0.9096], ["O", 0.5071, 0.4883, 0.9633], ["O", 0.1221, 0.4913, 0.6884], ["O", 0.1612, 0.7828, 0.7887], ["O", 0.6704, 0.326, 0.6408], ["O", 0.2448, 0.5782, 0.7906], ["O", 0.0913, 0.8236, 0.7076], ["O", 0.3259, 0.9059, 0.6865], ["O", 0.6173, 0.4456, 0.9127], ["O", 0.6937, 0.8124, 0.641], ["O", 0.1477, 0.8395, 0.6402], ["Zr", 0.3109, 0.4765, 0.8237], ["O", 0.4108, 0.8598, 0.7971], ["Zr", 0.062, 0.5471, 0.8684], ["Zr", 0.8965, 0.8153, 0.724], ["N", 0.57, 0.155, 0.8108], ["O", 0.2308, 0.7263, 0.8521], ["O", 0.1655, 0.8345, 0.9637], ["O", 0.6607, 0.2, 0.9003], ["N", 0.677, 0.3458, 0.9614], ["Zr", 0.3838, 0.3619, 0.6746], ["Si", 0.5437, 0.6496, 0.7708], ["Si", 0.2757, 0.7304, 0.7763], ["O", 0.5057, 0.99, 0.9651], ["O", 0.2857, 0.3459, 0.9035], ["O", 0.7009, 0.7458, 0.6913], ["N", 0.8227, 0.0658, 0.7945], ["N", 0.2967, 0.7472, 0.7384], ["N", 0.9863, 0.0586, 0.8471], ["Zr", 0.9617, 0.8589, 0.8774], ["O", 0.5115, 0.5426, 0.639], ["N", 0.8399, 0.6686, 0.8059], ["Zr", 0.2531, 0.159, 0.7539], ["O", 0.807, 0.8833, 0.902], ["Zr", 0.6176, 0.0271, 0.783], ["Zr", 0.8181, 0.378, 0.7372], ["Zr", 0.8186, 0.3178, 0.9325], ["N", 0.2674, 0.2669, 0.7121], ["N", 0.0016, 0.9566, 0.7563], ["O", 0.0007, 0.0038, 0.6407], ["O", 0.5048, 0.5732, 0.8014]]}, "definitions": "The barrier for holes is the channel's valence edge less the insulator's, and that for electrons is the insulator's conduction edge less the channel's. By our own rule, the glass's valence edge passes over one filled level for every 20 anions, which in oxides usually puts it 0.2 to 0.7 eV under the highest, and with nitrogen can put it further. Its conduction edge passes over up to as many empty levels that are spread over fewer than ten atoms.", "run_times": ["r²SCAN and HSE06 on the channel's crystal (8 atoms): 8 s on 16 vCPUs (Intel Xeon).", "melt, quench and vibrations of the glass with PET-MAD, 6 runs (110 atoms): 3,071 to 3,466 s each on 4 vCPUs (AMD EPYC).", "r²SCAN relaxation of the glass in the DFT code, 6 runs (110 atoms): 198 to 617 s each on 16 vCPUs (AMD EPYC, Intel Xeon).", "levels of the glass in the DFT code, once with HSE06 and twice with dielectric-dependent PBE0, 6 runs (110 atoms): 205 to 353 s each on 16 vCPUs (AMD EPYC, Intel Xeon).", "melt and quench of the insulator on the channel with PET-MAD, 10 runs (288 atoms): 1,504 to 2,338 s each on 16 vCPUs (AMD EPYC).", "r²SCAN relaxation of the stack in the DFT code, 10 runs (384 atoms): 191 to 587 s each on 16 vCPUs (AMD EPYC)."]}